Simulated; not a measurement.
{"subject": "Diffusion of one Ag adatom on monolayer WS₂ under 1.5% of biaxial tension", "series": ["Adatoms on monolayer WS₂ under 1.5% of biaxial tension, in which the adatom changes", "Ag adatoms on monolayer WS₂, under strain, in which the biaxial strain changes"], "substrate": "The cell has W₁₆S₃₂ and one adatom, in 12.87 × 12.87 Å at 60°, and is 18.6 Å high. The sheet is free-standing, with no atom held, and its unstrained r²SCAN+rVV10 lattice constant is 3.170 Å. The clean slab was relaxed in each semilocal method, also from one random shake, which found nothing lower by over 0.02 eV.", "method": {"r²SCAN+rVV10": "Plane-wave PAW in our DFT code, with a cutoff of 450 eV (the middle of a smooth one), 2 × 2 k-points centred on Γ, Gaussian smearing of 0.01 eV extrapolated to zero, and a dipole correction. Spin is collinear, with a free moment. Each site and saddle is converged to 0.03 eV/Å on DFT's own forces, and each saddle's DFT curvature along its path is negative or nearly zero, unless a doubt says otherwise. Forces had an SCF tolerance of 1e-6 eV an atom, which is looser than the default. Each energy had the default, and the program's search for lower electronic states.", "rev-vdW-DF2": "Converged in the same way at its own lattice constant (+0.1%), with a cutoff of 420 eV. Its points began at r²SCAN+rVV10's, and it had no search of its own for other sites or paths.", "PBEsol": "Converged in the same way at its own lattice constant (-0.8%), with a cutoff of 420 eV. Its points began at r²SCAN+rVV10's, and it had no search of its own for other sites or paths.", "HSE06+D3(BJ)": "Single points on r²SCAN+rVV10's structures, at 420 eV, with the search for lower electronic states. D3 has its published weights, under which its coefficients can jump along a path, so the barriers are HSE06's without it. Only each route's highest saddle was repeated.", "search": "The learned potential PET-MAD-S v1.6.0 and then PET-OMat-S v1.0.0, corrected to this case's 25 r²SCAN+rVV10 points, proposed the structures. From 6 unlike places it found 2 sites and traced 2 paths between sites. Exchange with the surface's atoms isn't covered. Every energy here is DFT's, but which sites a saddle joins, and the stability of each point in other directions, rest on that corrected potential.", "left_out": "The energies have no zero-point or thermal part, and no spin–orbit coupling. The cell is neutral, and the surface has no defects but those named."}, "known_errors": ["Against 87 measured barriers on flat faces, mostly of metals, r²SCAN+rVV10's median error is 26% (0.08 eV), more often too high than too low, which misses our mark of 20%. Between cases that share an adatom or a substrate and differ by over 0.1 eV, it has the right order in 169 of 186 pairs, with a mean error of 47% of the mean difference. The measurements have errors too, and those of different laboratories sometimes differ severalfold. Only 9 of them aren't on metals (Ge(001), Si(001), TiO2(110), graphene), and there the median error is 31% (0.09 eV), or 26% in PBEsol.", "Against 26 measured adsorption energies of metal atoms, nearly all on metals, r²SCAN+rVV10's median error is 26% (0.53 eV; always guessing the measured median gives 15%), and it binds too strongly in 21. That misses our mark of 10%.", "A harder search from other starts, begun on another potential, was made for 10 random cases of this sort. It changed 1 of 8 barriers by over 0.03 eV (+0.03 eV), and 1 more had a value in only one of the searches. Rearranged structures are only met by chance, and it met one over 0.1 eV below the usual search's lowest in none of those cases. In one its lowest site was 0.4 eV (15%) higher.", "In 5 random cases on sheets, a wider cell changed barriers by a mean of 0.01 eV (2% of their mean size) and at most 0.02 eV, and adsorption energies by a mean of 0.03 eV (1% of their mean size) and at most 0.08 eV. In 1 case the larger cell gave no barrier."], "meanings": "An adsorption energy is from the clean slab and the free atom, and is negative where the atom binds. A barrier for hopping is the highest saddle on the lowest route that was found from the adatom's lowest site to a copy of it, less that site's energy. A structure counts as rearranged, and not as a site, if an atom of the slab has left its place, or if the adatom lies over 2 Å below where it would touch the slab from above (by covalent radii).", "energies_eV": {"barrier for hopping, in the easiest direction": {"r²SCAN+rVV10": 0.061, "rev-vdW-DF2": 0.055, "PBEsol": 0.07, "HSE06": 0.042}, "adsorption energy": {"r²SCAN+rVV10": -0.711, "rev-vdW-DF2": -0.583, "PBEsol": -0.681, "HSE06+D3(BJ)": -0.713}}, "agreement_between_methods": ["The barrier for hopping spans 0.028 eV among these 4 methods, or 49% of their mean size.", "The adsorption energy spans 0.130 eV among these 4 methods, or 19% of their mean size.", "They agree on the sign of each energy that more than one of them gives."], "second_code": "r²SCAN+rVV10 single points in VASP, on our DFT code's structures in that functional, at 600 eV and with its own PAW datasets, put the barrier for hopping in the easiest direction at 0.060 eV. That is -0.001 eV (-1%) from our DFT code's, and VASP's largest force on a free atom is 0.03 eV/Å.", "rates_per_second": {"about": "At 25, 100, 250 and 400 °C, for crossing one copy of that saddle from the site that its barrier counts from, by transition-state theory with no tunnelling or recrossing. Every method takes r²SCAN+rVV10's prefactors, which treat the adatom alone, on a held slab, as a quantum harmonic oscillator. The prefactors haven't been checked against measurements, and an error of 0.1 eV in a barrier changes a rate 49-fold at 25 °C and 5.6-fold at 400 °C.", "hopping, in the easiest direction": {"prefactor": "8.5e11, 8.5e11, 8.5e11, 8.5e11 (from vibrations of 0.9, 0.9 and 2.2 THz at the site, and 1.0 and 2.1 THz across the saddle)", "note": "The barrier is under 3 kT from 25 °C in r²SCAN+rVV10, rev-vdW-DF2, PBEsol and HSE06. The motion is then no longer by separate hops, and the rate is only a scale.", "r²SCAN+rVV10": "7.9e10, 1.3e11, 2.2e11, 3.0e11", "rev-vdW-DF2": "1.0e11, 1.5e11, 2.5e11, 3.3e11", "PBEsol": "5.6e10, 9.6e10, 1.8e11, 2.5e11", "HSE06": "1.7e11, 2.3e11, 3.3e11, 4.1e11", "fastest_over_slowest": "3, 2.4, 1.9, 1.6"}}, "routes_in_r²SCAN+rVV10": {"barrier for hopping, in the easiest direction": "Routes of this height span the whole plane. On the corrected potential one of them has 2 moves, of 1.9 and 1.8 Å, and advances by (-1.6, -2.8) Å."}, "sites_and_saddles_in_r²SCAN+rVV10": {"lowest site": {"place": "a hexagon's centre", "nearest_neighbours_A": "3 S at 2.77", "height_over_the_clean_slab's_outermost_atom_A": 2.08, "most_displaced_atom_of_the_slab": "S, by 0.01 Å", "adatom's_Bader_charge_e": 0.21, "adatom's_Hirshfeld_moment_muB": 0.52, "cell's_moment_muB": 1.0, "highest_filled_and_lowest_empty_level_at_the_sampled_k_points_from_the_vacuum_eV": {"r²SCAN+rVV10": [-4.36, -3.92], "HSE06+D3(BJ)": [-4.27, -3.62]}, "atoms_around_the_adatom_A": "Ag 0.00 0.00 0.00; S -1.60 -0.93 -2.06; S 1.60 -0.93 -2.06; S 0.00 1.85 -2.06; W -1.61 0.93 -3.62; W 0.00 -1.86 -3.62; W 1.61 0.93 -3.62"}, "saddle of the hop": {"energy_over_the_lowest_site_eV": 0.061, "place": "0.6 Å from the site above W", "nearest_neighbours_A": "1 S at 2.69, 1 S at 2.70, 1 S at 3.24, 1 W at 3.74", "height_over_the_clean_slab's_outermost_atom_A": 2.14, "most_displaced_atom_of_the_slab": "S, by 0.01 Å", "adatom's_Bader_charge_e": 0.18, "adatom's_Hirshfeld_moment_muB": 0.56, "cell's_moment_muB": 1.0, "highest_filled_and_lowest_empty_level_at_the_sampled_k_points_from_the_vacuum_eV": {"r²SCAN+rVV10": [-4.41, -3.91], "HSE06+D3(BJ)": [-4.32, -3.66]}, "adatom's_rough_share_of_the_motion_along_the_path": 0.98, "atoms_around_the_adatom_A": "Ag 0.00 0.00 0.00; S 1.61 0.34 -2.14; S -1.61 0.34 -2.14; S 0.00 -2.44 -2.13; W 0.00 -0.59 -3.69; S 0.00 3.12 -2.13"}, "other site 1": {"energy_over_the_lowest_site_eV": 0.052, "place": "the site above W", "nearest_neighbours_A": "3 S at 2.78, 1 W at 3.63", "height_over_the_clean_slab's_outermost_atom_A": 2.08, "most_displaced_atom_of_the_slab": "S, by 0.01 Å", "adatom's_Bader_charge_e": 0.2, "adatom's_Hirshfeld_moment_muB": 0.55, "cell's_moment_muB": 1.0, "highest_filled_and_lowest_empty_level_at_the_sampled_k_points_from_the_vacuum_eV": {"r²SCAN+rVV10": [-4.39, -3.91]}, "atoms_around_the_adatom_A": "Ag 0.00 0.00 0.00; S -1.61 0.93 -2.07; S 0.00 -1.86 -2.07; S 1.61 0.93 -2.07; W 0.00 0.00 -3.63; S -3.22 -1.86 -2.08; S 0.00 3.72 -2.08; S 3.22 -1.86 -2.08"}}, "clean_surface": {"band_edges_on_a_Γ_centred_3x3_mesh_from_the_vacuum_eV": {"r²SCAN+rVV10": [-5.85, -4.26], "HSE06+D3(BJ)": [-6.06, -4.08]}, "the_same_at_the_k_points_of_the_adatom's_runs,_which_can_miss_the_edges": {"r²SCAN+rVV10": [-5.85, -3.97], "HSE06+D3(BJ)": [-6.06, -3.77]}}, "free_atom": {"moment_muB": {"r²SCAN+rVV10": 1.0, "rev-vdW-DF2": 1.0, "PBEsol": 1.0, "HSE06+D3(BJ)": 1.0}}, "run_times": ["r²SCAN+rVV10 scan of a sheet's lattice constant in our DFT code (3 atoms): 13 s on 8 vCPUs (AMD EPYC).", "r²SCAN+rVV10 relaxation of a clean slab in our DFT code (48 atoms): 109 s on 16 vCPUs (AMD EPYC).", "search for sites and paths on the learned potential PET-MAD-S v1.6.0 (49 atoms): 55 s on 8 vCPUs (Intel Xeon).", "r²SCAN+rVV10 single points that steer the search in our DFT code, 4 runs (49 atoms): 11 to 13 s each on one H100.", "search for sites and paths on the learned potential PET-OMat-S v1.0.0, corrected to the DFT points so far, 3 runs (49 atoms): 49 to 99 s each on 8 vCPUs (Intel Xeon).", "r²SCAN+rVV10 points that settle a minimum, and its search for lower states, in our DFT code, 2 runs (49 atoms): 41 to 46 s each on one H100.", "r²SCAN+rVV10 points that settle a saddle, and its search for lower states, in our DFT code (49 atoms): 53 s on one H100.", "r²SCAN+rVV10 single point of a clean slab, with the search for lower states, in our DFT code (48 atoms): 109 s on 16 vCPUs (AMD EPYC).", "r²SCAN+rVV10 states of a free atom in our DFT code (1 atoms): 28 s on 8 vCPUs (AMD EPYC).", "r²SCAN+rVV10 single point of a clean slab, for its band edges, in our DFT code (48 atoms): 9 s on one H200.", "r²SCAN+rVV10 single points for the adatom's vibrations in our DFT code, 2 runs (49 atoms): 19 to 22 s each on one H100.", "rev-vdW-DF2 scan of a sheet's lattice constant in our DFT code (3 atoms): 23 s on 8 vCPUs (AMD EPYC).", "rev-vdW-DF2 relaxation of a clean slab in our DFT code, 2 runs (48 atoms): 16 to 61 s each on 16 vCPUs (AMD EPYC).", "rev-vdW-DF2 single point of a clean slab, with the search for lower states, in our DFT code (48 atoms): 30 s on 16 vCPUs (AMD EPYC).", "rev-vdW-DF2 states of a free atom in our DFT code (1 atoms): 23 s on 8 vCPUs (AMD EPYC).", "rev-vdW-DF2 points that settle a minimum, and its search for lower states, in our DFT code, 2 runs (49 atoms): 24 to 25 s each on one H100.", "rev-vdW-DF2 points that settle a saddle, and its search for lower states, in our DFT code (49 atoms): 37 s on one H100.", "PBEsol scan of a sheet's lattice constant in our DFT code (3 atoms): 12 s on 8 vCPUs (AMD EPYC).", "PBEsol relaxation of a clean slab in our DFT code, 2 runs (48 atoms): 7 to 35 s each on 16 vCPUs (AMD EPYC).", "PBEsol single point of a clean slab, with the search for lower states, in our DFT code (48 atoms): 26 s on 16 vCPUs (AMD EPYC).", "PBEsol states of a free atom in our DFT code (1 atoms): 9 s on 8 vCPUs (AMD EPYC).", "PBEsol points that settle a minimum, and its search for lower states, in our DFT code, 2 runs (49 atoms): 19 to 26 s each on one H100.", "PBEsol points that settle a saddle, and its search for lower states, in our DFT code (49 atoms): 30 s on one H100.", "HSE06+D3(BJ) single point of a clean slab, with the search for lower states, in our DFT code (48 atoms): 28 s on one H200.", "HSE06+D3(BJ) states of a free atom in our DFT code (1 atoms): 20 s on 8 vCPUs (AMD EPYC).", "HSE06+D3(BJ) single point of a clean slab, for its band edges, in our DFT code (48 atoms): 9 s on one H200.", "HSE06+D3(BJ) single points, with the search for lower states, in our DFT code (49 atoms): 37 s on one H100."]}